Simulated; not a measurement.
{"defect": "a vacancy of O", "passivant": "H and OH", "place": "0.9 Å into the amorphous SiO₂ from interface 1, the Si face, (0001), of 4H-SiC under SiO₂", "stack": "SiO₂ on the polar faces of 4H-SiC", "series": ["the passivants of one O vacancy (at O253, a vacancy of O) in a stack of SiO₂ on the polar faces of 4H-SiC, by the passivant"], "model": "The clean cell has 282 atoms and is 11.1 × 11.1 Å in the plane. It repeats 15 Å of 4H-SiC and 11 Å of amorphous SiO₂, with no vacuum. In the plane the 4H-SiC has r²SCAN's lattice constant (a = 3.078 Å). The film is one small, fully bonded network of about 2.2 g/cm³, which stands in for the glass. Interface 1 has 11 Si–O bonds to the film, with one C adatom on three Si. Interface 2 has eight C–Si and three C–O bonds to the film. The cell is one of 48 networks that were annealed by switching bonds under a model of springs, with eight H atoms on chosen sorts of site. The learned potential PET-MAD relaxed the lowest, and r²SCAN chose among eight for a low energy, a clean gap, a small field in the channel and a usual density. The cell was aged until 47 anneals and pushes with PET-MAD proposed nothing that r²SCAN put 0.01 eV lower. r²SCAN then relaxed its atoms and its period. A real interface has many local structures, and this is only one.", "method": "Plane-wave PAW DFT in our DFT code, with waves that fade out about a cutoff of 510 eV and end at 561, the one k-point (¼, ¼, ¼) and 0.01 eV of Gaussian smearing. The meta-GGA r²SCAN and the screened hybrid HSE06 each relaxed all the atoms, at a fixed lattice. The learned potential PET-MAD, which knows no charge, relaxed 48 starts of the bare defect and 105 with the passivant, and proposed their forms. Rough neutral single points, and then the relaxed states' orbitals, suggested which charges could be stable with the Fermi level between about -1.6 and 4.7 eV on HSE06's scale below. No charge past ±4 was tried, nor past ±2 in a cell that differs from the clean one only by an O atom or an added H. r²SCAN relaxed the likeliest forms, and any that were built by rule, with the charge +2, +1, 0, −1 or −2 when bare and +2, +1, 0, −1 or −2 with the passivant. In each charge that the bare defect or the passivated one held, it also relaxed any new form among the lowest two that another learned potential found from those forms and 32 or more distortions. For the bare and the passivated defect that search had two rounds, whose starts and forms are counted together, repeats included. The second had more and other distortions, and handed up to twice as many forms to r²SCAN. HSE06 relaxed the lowest of them, and further starts. Each charge's lowest state was then solved again with a free spin and a search for lower electronic states. A charge counts only if it stays at the defect, and its periodic images are removed by this study's own solution of Komsa and Pasquarello's model for layered dielectrics. The single points are only of the charges that HSE06 holds. So small a cell can't show a shallow level. A layer's band edges are calculated apart, in the same functional on a k-mesh, and lined up by the potential at its inner atoms. They are the bulk material's, and lack a thin layer's confinement, though a monolayer's are those of the lone sheet. A crystal's have r²SCAN's shift from spin–orbit coupling, which nothing else has, and a glass's lie in the tails of its bands. No energy has vibrations or temperature.", "known_errors": "Against 10 measured activation energies of H₂'s reaction with dangling bonds and of the H's loss, with zero-point terms, HSE06 was 0.35 eV off on average (16% of their size). That missed our marks, but beat predicting no change between like cases. The others' mean misses were: HISS 0.36 eV (17%), r²SCAN 0.39 eV (18%). At the Si and Ge of a channel, its barriers counted from H₂ in the gas were on average 0.33 eV too low (21%), and its energies to free an H atom 0.48 eV too high (18%). Some of the measured barriers count from H₂ dissolved in the oxide, which could move that first error by 0.1 eV (6%) either way. Those are all in Si, SiGe, SiC or SiO₂, and no other material's, passivant's or step's energy was checked. r²SCAN's anharmonic X–H stretches were on average 2.6% from 12 measured ones, some of them on free surfaces. That failed our check, as it did no better between like cases than predicting no change. Against 10 measured levels of dangling bonds at Si and SiC under SiO₂, HSE06 was 0.58 eV off on average (28% of the gap). That failed our check, as it did no better between like cases than predicting no change. On Si its +1/0 levels were on average 0.31 eV too low (28%), and its 0/−1 levels 0.13 eV too high (12%). On SiC those of a C adatom over a second-layer C, which may not be the measured centre, were 2.01 eV too high (62%). On the hollow site, which was tried afterwards, its +1/0 level was 0.43 eV too low (13%), and its 0/−1 level 0.92 eV too high (28%). Against 46 measured levels of main-group defects in bulk crystals, placed in the middle of such stacks' channels, HSE06 gave a value for 43, and was 0.13 eV off on average (7% of the gap). That missed our marks, but beat predicting no change between like cases. Against 24 measured levels of transition metals placed likewise, HSE06 was 0.18 eV off on average (13% of the gap). That passed our check. Against 9 measured levels in insulators, which are less surely assigned, HSE06 gave a value for 7, and was 0.54 eV off on average (8% of the insulator's calculated gap), mostly too low. That missed our marks, but beat predicting no change between like cases. Against 36 measured valence offsets at insulators, HSE06 was 0.73 eV off on average (36% of their size), mostly too low. That missed our marks, but beat predicting no change between like cases. HSE06's isotropic hyperfine couplings were a median of 22% from 9 measured ones. That missed our marks, but beat predicting no change between like cases. This stack's HSE06 barrier for holes from 4H-SiC into amorphous SiO₂, at its (0001) face, is 0.64 eV (23%) under the median of 4 laboratories' measurements, which span 1.1 eV. This stack's HSE06 barrier for electrons from the valence edge of 4H-SiC into amorphous SiO₂, at its (0001) face, is 0.72 eV (12%) under one laboratory's measurement. A 4×4 k-mesh moved r²SCAN's formation energies of seven defects by up to 0.03 eV (about 1%) in a stack on Si that is 12 Å wide, and a Si vacancy's by 0.18 eV (about 5%) in one of 11 Å. The search for forms had one round unless the method says two, and it can miss a lower one, above all in a glass. After one round, a harder search put some charge over 0.1 eV lower in r²SCAN in 18 of 70 random defects, by 0.55 eV on average (19% of those formation energies) and up to 1.3. After two, a third round did so in 8 of 50 others, by 0.47 eV on average (23% of those formation energies) and up to 1.0. A state with fewer than two unpaired electrons had our DFT code's light search for lower electronic states, and its standard one lowered none of 180 such states. In 139 defects, VASP's r²SCAN levels on the same structures differed by 0.02 eV on average (0.8% of the first layer's HSE06 gap). In 73 cases drawn at random, a wider search from another seed found a passivated form over 0.1 eV lower in r²SCAN for 21, by up to 3.44 eV (74% of its binding energy). In 69 cases, VASP's r²SCAN binding energy on the same structures differed by 0.03 eV on average (0.5%).", "notes": ["In each charge the search preferred forms in which each group stays whole. One with other bonds can be lower.", "At a level outside the gap of 4H-SiC, one of the two charges would in time give its carrier to those bands. It stays at the defect here, since this thin cell's gap is wider or its own atoms hold it.", "Bare: The defect may have further levels in its own layer's wider gap, since a charge whose orbital lies in the bands of 4H-SiC can't be kept on it here.", "With the passivant: The defect may have further levels in its own layer's wider gap, since a charge whose orbital lies in the bands of 4H-SiC can't be kept on it here."], "conventions": "Edges, levels and orbitals count from each functional's own valence edge of 4H-SiC, where that layer comes nearest to the bare defect. A built-in field makes that edge vary with depth, which moves any energy that changes the charge. A binding energy is what it takes to remove the passivant, and a reaction energy is negative where passivation gives energy off. An energy at an edge or at mid-gap has the Fermi level there in 4H-SiC, and each defect in its lowest held charge. Atoms keep their numbers in the clean stack, added ones follow those, and z runs across the layers. Each near atom is at its periodic image nearest the defect, so a bond may cross the cell's edge. An IAO charge is an atom's charge in our DFT code's intrinsic atomic orbitals.", "band_edges_eV": {"HSE06": {"4H-SiC": {"valence": 0.0, "conduction": 3.13}, "amorphous SiO₂": {"valence": -2.22, "conduction": 5.25}}, "HISS": {"4H-SiC": {"valence": 0.0, "conduction": 3.67}, "amorphous SiO₂": {"valence": -2.59, "conduction": 5.95}}, "TASK": {"4H-SiC": {"valence": 0.0, "conduction": 2.96}, "amorphous SiO₂": {"valence": -2.06, "conduction": 6.44}}, "r²SCAN": {"4H-SiC": {"valence": 0.0, "conduction": 2.6}, "amorphous SiO₂": {"valence": -1.8, "conduction": 4.56}}, "G₀W₀ from HSE06, in the bulk crystal, on HSE06's scale, with no like correction to the defect's levels": {"known_error": "G₀W₀'s edges aren't shown to be better than the hybrids'. It has no vertex terms or vibrations, its gap of Si is 1.41 eV, or 26% over the 1.12 measured at room temperature, and a start from r²SCAN made seven crystals' gaps 6 to 15% narrower.", "4H-SiC": {"valence": -0.68, "conduction": 3.01}}}, "binding_energy_eV": {"against a free H atom and a free OH radical": {"with both in charge +2": {"HSE06": 8.72, "HISS": 9.11, "r²SCAN": 9.07}, "with both in charge +1": {"HSE06": 8.65, "HISS": 9.12, "r²SCAN": 8.9}, "with both in charge 0": {"HSE06": 6.28, "HISS": 6.58, "r²SCAN": 6.59}, "at the valence edge": {"HSE06": 8.72, "HISS": 9.11, "r²SCAN": 8.81}, "at mid-gap": {"HSE06": 6.84, "HISS": 7.34, "r²SCAN": 7.03}, "at the conduction edge": {"HSE06": 6.28, "HISS": 6.58, "r²SCAN": 6.59}}}, "reaction_energy_at_mid-gap_eV": {"exchanging atoms with H₂ molecules and O₂ molecules": {"HSE06": -4.18, "HISS": -4.85, "r²SCAN": -4.25}, "from H₂O": {"HSE06": -1.57, "HISS": -2.09, "r²SCAN": -1.76}}, "effect on the gap of 4H-SiC": {"bare, it has a deep level in the gap; with the passivant, it has a deep level in the gap": ["HSE06", "HISS"], "bare, it is neutral across the gap; with the passivant, it has a deep level in the gap": ["TASK", "r²SCAN"]}, "lowest_held_charges_as_the_Fermi_level_rises_through_that_gap": {"bare": {"HSE06": ["+2", "0"], "HISS": ["+2", "0"], "TASK": ["0"], "r²SCAN": ["0"]}, "passivated": {"HSE06": ["+2", "+1", "0"], "HISS": ["+2", "+1", "0"], "TASK": ["+2", "+1", "0"], "r²SCAN": ["+2", "+1", "0"]}}, "charge_transition_levels_eV": {"bare": {"+2/+1, which are never the lowest together in HSE06": {"HSE06": 0.94, "HISS": 1.29, "TASK": 0.19, "r²SCAN": 0.31}, "+2/0": {"HSE06": 0.35, "HISS": 0.67, "TASK": -0.18, "r²SCAN": -0.13}, "+1/0, which are never the lowest together in HSE06": {"HSE06": -0.25, "HISS": 0.06, "TASK": -0.55, "r²SCAN": -0.57}}, "passivated": {"+2/+1": {"HSE06": 1.01, "HISS": 1.28, "TASK": 0.44, "r²SCAN": 0.48}, "+1/0": {"HSE06": 2.13, "HISS": 2.6, "TASK": 1.78, "r²SCAN": 1.75}, "0/−1, which are never the lowest together in HSE06": {"HSE06": 3.62, "HISS": 4.09, "TASK": 3.4, "r²SCAN": 3.15}, "0/−2": {"HSE06": 3.59, "HISS": 4.05, "TASK": 3.27, "r²SCAN": 3.15}, "−1/−2, which are never the lowest together in HSE06": {"HSE06": 3.55, "HISS": 4.01, "TASK": 3.14, "r²SCAN": 3.14}}}, "agreement_of_the_functionals": {"spread_of_the_binding_energy_at_mid-gap": "0.50 eV, or 7% of HSE06's binding energy", "all_give_the_reaction_with_the_elements_one_sign": true}, "bare_at_mid-gap_in_HSE06": [{"charge": "0", "net_spin_moment_mu_B": 0, "atoms": [{"atom": "Si215", "bonds_angstrom": {"O278": 1.633, "O250": 1.647, "O232": 1.651, "Si169": 2.61}, "bond_angles_degrees": [104.5, 105.6, 106.5, 109.6, 111.3, 119.0], "iao_charge": 1.41, "iao_charge_in_the_clean_stack": 1.83}, {"atom": "Si169", "bonds_angstrom": {"C157": 1.93, "C162": 1.932, "C164": 1.94, "Si215": 2.61}, "bond_angles_degrees": [104.5, 106.1, 107.0, 109.1, 112.7, 117.1], "iao_charge": 0.72, "iao_charge_in_the_clean_stack": 1.29}], "distances_across_the_defect_angstrom": {"Si215–Si169": 2.61}, "new_bonds_angstrom": {"Si169–Si215": 2.61}, "largest_move_of_a_host_atom_angstrom": {"within 5 Å": 0.38, "beyond": 0.2}, "included_correction_for_periodic_images_eV": 0.0}], "passivated_in_HSE06": [{"charge": "+2", "net_spin_moment_mu_B": 0, "atoms": [{"atom": "H283", "bonds_angstrom": {"Si175": 1.467}, "iao_charge": -0.12}, {"atom": "O284", "bonds_angstrom": {"H285": 1.003, "Si215": 1.735, "Si169": 1.814}, "bond_angles_degrees": [101.9, 106.3, 151.3], "iao_charge": -0.74}, {"atom": "H285", "bonds_angstrom": {"O284": 1.003}, "iao_charge": 0.41}, {"atom": "Si215", "bonds_angstrom": {"O278": 1.582, "O250": 1.595, "O232": 1.605, "O284": 1.735}, "bond_angles_degrees": [98.2, 103.7, 108.5, 112.7, 115.4, 116.1], "iao_charge": 1.83, "iao_charge_in_the_clean_stack": 1.83}, {"atom": "Si169", "bonds_angstrom": {"O284": 1.814, "C162": 1.843, "C157": 1.849, "C164": 1.86}, "bond_angles_degrees": [95.3, 105.8, 109.9, 113.0, 113.9, 118.2], "iao_charge": 1.24, "iao_charge_in_the_clean_stack": 1.29}, {"atom": "Si175", "bonds_angstrom": {"H283": 1.467, "C159": 1.849, "C157": 1.865, "C160": 1.88}, "bond_angles_degrees": [106.3, 107.7, 107.7, 108.7, 109.3, 117.0], "iao_charge": 0.95, "iao_charge_in_the_clean_stack": 0.99}, {"atom": "C181", "bonds_angstrom": {"H182": 1.083, "C160": 1.727, "Si176": 1.839, "Si178": 1.845}, "bond_angles_degrees": [64.5, 65.1, 108.2, 111.0, 121.6, 122.3], "iao_charge": -0.63, "iao_charge_in_the_clean_stack": -0.78}], "distances_across_the_defect_angstrom": {"Si215–Si169": 3.44}, "new_bonds_angstrom": {"C160–C181": 1.73, "Si169–O284": 1.81, "Si175–H283": 1.47, "Si215–O284": 1.74, "O284–H285": 1.0}, "broken_bonds_angstrom": {"Si175–C181": 2.73}, "largest_move_of_a_host_atom_angstrom": {"within 5 Å": 0.69, "beyond": 0.12}, "included_correction_for_periodic_images_eV": 0.45}, {"charge": "+1", "net_spin_moment_mu_B": 1, "atoms": [{"atom": "H283", "bonds_angstrom": {"Si175": 1.477}, "iao_charge": -0.11}, {"atom": "O284", "bonds_angstrom": {"H285": 1.003, "Si215": 1.724, "Si169": 1.825}, "bond_angles_degrees": [102.7, 106.2, 150.5], "iao_charge": -0.74}, {"atom": "H285", "bonds_angstrom": {"O284": 1.003}, "iao_charge": 0.41}, {"atom": "Si215", "bonds_angstrom": {"O278": 1.583, "O250": 1.598, "O232": 1.606, "O284": 1.724}, "bond_angles_degrees": [99.0, 103.9, 108.9, 112.6, 115.1, 115.4], "iao_charge": 1.83, "iao_charge_in_the_clean_stack": 1.83}, {"atom": "Si169", "bonds_angstrom": {"O284": 1.825, "C157": 1.85, "C162": 1.852, "C164": 1.86}, "bond_angles_degrees": [94.4, 105.5, 110.9, 112.4, 114.6, 118.1], "iao_charge": 1.23, "iao_charge_in_the_clean_stack": 1.29}, {"atom": "C181", "bonds_angstrom": {"H182": 1.082, "Si178": 1.925, "Si176": 1.928}, "bond_angles_degrees": [87.1, 136.2, 136.4], "iao_charge": -0.65, "iao_charge_in_the_clean_stack": -0.78}, {"atom": "Si175", "bonds_angstrom": {"H283": 1.477, "C160": 1.853, "C159": 1.876, "C157": 1.894}, "bond_angles_degrees": [108.1, 108.6, 109.1, 109.2, 109.6, 112.2], "iao_charge": 0.92, "iao_charge_in_the_clean_stack": 0.99}], "distances_across_the_defect_angstrom": {"Si215–Si169": 3.43}, "new_bonds_angstrom": {"Si169–O284": 1.83, "Si175–H283": 1.48, "Si215–O284": 1.72, "O284–H285": 1.0}, "broken_bonds_angstrom": {"Si175–C181": 3.1}, "largest_move_of_a_host_atom_angstrom": {"within 5 Å": 1.08, "beyond": 0.08}, "hirshfeld_spins": {"C181": 0.65}, "hyperfine_couplings_MHz": [{"atom": "C181", "isotope": "C-13", "isotropic": 92.5, "principal_values": [18.9, 22.5, 236.0]}, {"atom": "H182", "isotope": "H-1", "isotropic": -49.1, "principal_values": [-83.6, -50.5, -13.2]}, {"atom": "Si175", "isotope": "Si-29", "isotropic": -45.2, "principal_values": [-49.3, -43.7, -42.6]}, {"atom": "Si178", "isotope": "Si-29", "isotropic": 40.0, "principal_values": [36.1, 38.9, 44.9]}], "localised_orbitals": [{"eV": 2.62, "spin": "down", "filling": 0.0, "share_on_the_near_atoms": 0.59, "largest_shares": {"C181": 0.41, "Si176": 0.07, "Si178": 0.07}}], "included_correction_for_periodic_images_eV": 0.14, "near_atoms_angstrom": {"O284": [-0.47, -0.53, 0.08], "H285": [-1.47, -0.45, 0.14], "Si215": [0.02, -0.3, 1.71], "Si169": [-0.08, -0.65, -1.7], "O278": [1.26, 0.68, 1.74], "C157": [0.37, 1.07, -2.22], "O230": [-0.67, 2.56, 0.03], "O232": [-1.32, 0.38, 2.29], "H283": [2.16, 1.74, -0.24], "O250": [0.32, -1.78, 2.23], "C162": [-1.78, -1.19, -2.19], "C164": [1.23, -1.86, -2.22], "Si175": [2.12, 1.59, -1.71], "O238": [-3.16, -0.1, 0.0], "Si167": [-3.06, 0.1, -1.67], "Si200": [2.43, 1.1, 2.82], "Si174": [-2.23, -2.96, -1.55], "O241": [-2.44, -3.2, 0.08], "C159": [3.41, 0.33, -2.21], "H191": [4.23, 0.75, 1.52], "Si219": [-4.63, -0.53, 0.64], "C160": [2.51, 3.21, -2.51], "Si176": [1.46, 4.49, -1.7], "C181": [2.74, 4.27, -0.28], "H182": [2.76, 4.43, 0.79], "Si178": [4.03, 3.84, -1.65]}}, {"charge": "0", "net_spin_moment_mu_B": 0, "atoms": [{"atom": "H283", "bonds_angstrom": {"Si175": 1.464}, "iao_charge": -0.1}, {"atom": "O284", "bonds_angstrom": {"H285": 1.004, "Si215": 1.716, "Si169": 1.836}, "bond_angles_degrees": [102.9, 106.0, 150.5], "iao_charge": -0.74}, {"atom": "H285", "bonds_angstrom": {"O284": 1.004}, "iao_charge": 0.41}, {"atom": "Si215", "bonds_angstrom": {"O278": 1.581, "O250": 1.6, "O232": 1.609, "O284": 1.716}, "bond_angles_degrees": [99.6, 104.0, 109.9, 112.0, 114.7, 115.1], "iao_charge": 1.83, "iao_charge_in_the_clean_stack": 1.83}, {"atom": "Si169", "bonds_angstrom": {"O284": 1.836, "C157": 1.842, "C162": 1.854, "C164": 1.857}, "bond_angles_degrees": [94.0, 105.4, 111.2, 112.3, 114.8, 118.2], "iao_charge": 1.23, "iao_charge_in_the_clean_stack": 1.29}, {"atom": "Si175", "bonds_angstrom": {"H283": 1.464, "C160": 1.842, "C159": 1.888, "C157": 1.908}, "bond_angles_degrees": [106.1, 106.6, 107.9, 108.5, 111.6, 116.1], "iao_charge": 0.92, "iao_charge_in_the_clean_stack": 0.99}, {"atom": "C181", "bonds_angstrom": {"H182": 1.077, "Si178": 1.834, "Si176": 1.838}, "bond_angles_degrees": [87.8, 131.3, 132.1], "iao_charge": -1.0, "iao_charge_in_the_clean_stack": -0.78}], "distances_across_the_defect_angstrom": {"Si215–Si169": 3.44}, "new_bonds_angstrom": {"Si169–O284": 1.84, "Si175–H283": 1.46, "Si215–O284": 1.72, "O284–H285": 1.0}, "broken_bonds_angstrom": {"Si175–C181": 3.13}, "largest_move_of_a_host_atom_angstrom": {"within 5 Å": 1.46, "beyond": 0.17}, "localised_orbitals": [{"eV": 1.64, "spin": "both", "filling": 1.0, "share_on_the_near_atoms": 0.6, "largest_shares": {"C181": 0.51}}], "included_correction_for_periodic_images_eV": -0.01}, {"charge": "−1", "net_spin_moment_mu_B": 1, "atoms": [{"atom": "H283", "bonds_angstrom": {"Si175": 1.464}, "iao_charge": -0.11}, {"atom": "O284", "bonds_angstrom": {"H285": 0.983, "Si215": 1.659, "Si169": 2.124}, "bond_angles_degrees": [102.2, 104.8, 152.2], "iao_charge": -0.79}, {"atom": "H285", "bonds_angstrom": {"O284": 0.983}, "iao_charge": 0.4}, {"atom": "Si215", "bonds_angstrom": {"O278": 1.59, "O250": 1.612, "O232": 1.618, "O284": 1.659}, "bond_angles_degrees": [102.4, 106.0, 110.4, 111.2, 113.0, 113.3], "iao_charge": 1.83, "iao_charge_in_the_clean_stack": 1.83}, {"atom": "Si169", "bonds_angstrom": {"C157": 1.837, "C164": 1.848, "C162": 1.852, "O284": 2.124}, "bond_angles_degrees": [86.9, 97.9, 110.1, 116.7, 117.7, 119.5], "iao_charge": 0.97, "iao_charge_in_the_clean_stack": 1.29}, {"atom": "Si175", "bonds_angstrom": {"H283": 1.464, "C160": 1.846, "C157": 1.884, "C159": 1.893}, "bond_angles_degrees": [105.4, 107.2, 107.7, 108.1, 112.1, 116.5], "iao_charge": 0.93, "iao_charge_in_the_clean_stack": 0.99}, {"atom": "C181", "bonds_angstrom": {"H182": 1.077, "Si178": 1.835, "Si176": 1.84}, "bond_angles_degrees": [87.6, 131.2, 131.9], "iao_charge": -1.01, "iao_charge_in_the_clean_stack": -0.78}], "distances_across_the_defect_angstrom": {"Si215–Si169": 3.67}, "new_bonds_angstrom": {"Si169–O284": 2.12, "Si175–H283": 1.46, "Si215–O284": 1.66, "O284–H285": 0.98}, "broken_bonds_angstrom": {"Si175–C181": 3.12}, "largest_move_of_a_host_atom_angstrom": {"within 5 Å": 1.46, "beyond": 0.17}, "hirshfeld_spins": {"Si169": 0.22, "Si147": 0.09, "Si149": 0.07, "Si142": 0.07}, "hyperfine_couplings_MHz": [{"atom": "Si169", "isotope": "Si-29", "isotropic": -53.0, "principal_values": [-126.6, -16.3, -16.2]}, {"atom": "O284", "isotope": "O-17", "isotropic": -48.7, "principal_values": [-53.0, -46.6, -46.5]}, {"atom": "Si149", "isotope": "Si-29", "isotropic": -32.7, "principal_values": [-37.2, -30.7, -30.4]}, {"atom": "C162", "isotope": "C-13", "isotropic": 20.6, "principal_values": [18.2, 18.3, 25.2]}], "localised_orbitals": [{"eV": 2.05, "spin": "up", "filling": 1.0, "share_on_the_near_atoms": 0.6, "largest_shares": {"C181": 0.51}}, {"eV": 2.05, "spin": "down", "filling": 1.0, "share_on_the_near_atoms": 0.6, "largest_shares": {"C181": 0.51}}, {"eV": 3.08, "spin": "up", "filling": 1.0, "share_on_the_near_atoms": 0.45, "largest_shares": {"Si169": 0.22, "Si147": 0.07, "Si149": 0.06, "Si142": 0.06}}], "included_correction_for_periodic_images_eV": 0.02}, {"charge": "−2", "net_spin_moment_mu_B": 0, "atoms": [{"atom": "H283", "bonds_angstrom": {"Si175": 1.467}, "iao_charge": -0.12}, {"atom": "O284", "bonds_angstrom": {"H285": 0.972, "Si215": 1.612}, "bond_angles_degrees": [108.2], "iao_charge": -0.84}, {"atom": "H285", "bonds_angstrom": {"O284": 0.972}, "iao_charge": 0.39}, {"atom": "Si215", "bonds_angstrom": {"O278": 1.598, "O284": 1.612, "O250": 1.622, "O232": 1.624}, "bond_angles_degrees": [104.0, 106.8, 109.3, 111.3, 112.5, 112.8], "iao_charge": 1.83, "iao_charge_in_the_clean_stack": 1.83}, {"atom": "Si169", "bonds_angstrom": {"C157": 1.847, "C164": 1.855, "C162": 1.865}, "bond_angles_degrees": [119.0, 120.0, 120.9], "iao_charge": 0.72, "iao_charge_in_the_clean_stack": 1.29}, {"atom": "Si175", "bonds_angstrom": {"H283": 1.467, "C160": 1.85, "C157": 1.864, "C159": 1.894}, "bond_angles_degrees": [104.7, 106.9, 107.7, 108.9, 112.6, 116.2], "iao_charge": 0.94, "iao_charge_in_the_clean_stack": 0.99}, {"atom": "C181", "bonds_angstrom": {"H182": 1.078, "Si178": 1.836, "Si176": 1.843}, "bond_angles_degrees": [87.4, 131.0, 131.7], "iao_charge": -1.01, "iao_charge_in_the_clean_stack": -0.78}], "distances_across_the_defect_angstrom": {"Si215–Si169": 4.0}, "new_bonds_angstrom": {"Si175–H283": 1.47, "Si215–O284": 1.61, "O284–H285": 0.97}, "broken_bonds_angstrom": {"Si175–C181": 3.12}, "largest_move_of_a_host_atom_angstrom": {"within 5 Å": 1.47, "beyond": 0.17}, "localised_orbitals": [{"eV": 2.44, "spin": "both", "filling": 1.0, "share_on_the_near_atoms": 0.6, "largest_shares": {"C181": 0.51}}, {"eV": 3.08, "spin": "both", "filling": 1.0, "share_on_the_near_atoms": 0.43, "largest_shares": {"Si169": 0.23, "Si147": 0.09, "Si142": 0.06, "Si149": 0.06}}], "included_correction_for_periodic_images_eV": 0.18}], "hydrogen's_vibrations_in_r²SCAN": {"charge": "+1", "stretches_with_only_that_bond's_atoms_moving_per_cm": [{"bond": "Si175–H283", "length_angstrom": 1.478, "with_H": {"harmonic": 2257, "anharmonic_fundamental": 2196}, "with_D": {"harmonic": 1624, "anharmonic_fundamental": 1592}}, {"bond": "O284–H285", "length_angstrom": 1.009, "with_H": {"harmonic": 2920}, "with_D": {"harmonic": 2126}}]}, "higher_forms_with_the_passivant": {"charge +2": {"r²SCAN": [{"eV_higher": 0.05, "net_spin_moment_mu_B": 0, "new_bonds_angstrom": {"C160–C181": 1.76, "Si169–O284": 1.79, "Si175–H283": 1.47, "Si215–O284": 1.75, "O284–H285": 1.01}, "broken_bonds_angstrom": {"Si175–C181": 2.75}}, {"eV_higher": 0.29, "net_spin_moment_mu_B": 0, "new_bonds_angstrom": {"C160–C181": 1.76, "Si169–O284": 1.8, "Si175–H283": 1.47, "Si215–O284": 1.73, "O284–H285": 1.0}, "broken_bonds_angstrom": {"Si175–C181": 2.76}}, {"eV_higher": 0.9, "net_spin_moment_mu_B": 0, "new_bonds_angstrom": {"C159–H283": 1.11, "Si169–O284": 1.8, "Si215–O284": 1.72, "O284–H285": 1.03}, "broken_bonds_angstrom": {"Si144–C159": 3.28}}]}, "charge +1": {"r²SCAN": [{"eV_higher": 0.05, "net_spin_moment_mu_B": 1, "new_bonds_angstrom": {"Si169–O284": 1.8, "Si175–H283": 1.48, "Si215–O284": 1.74, "O284–H285": 1.01}, "broken_bonds_angstrom": {"Si175–C181": 3.11}}, {"eV_higher": 0.27, "net_spin_moment_mu_B": 1, "new_bonds_angstrom": {"Si169–O284": 1.81, "Si175–H283": 1.48, "Si215–O284": 1.72, "O284–H285": 1.01}, "broken_bonds_angstrom": {"Si175–C181": 3.12}}, {"eV_higher": 2.23, "net_spin_moment_mu_B": 1, "new_bonds_angstrom": {"C159–H283": 1.12, "Si169–O284": 1.81, "Si175–H283": 1.73, "Si215–O284": 1.72, "O284–H285": 1.01}, "broken_bonds_angstrom": {"C159–Si175": 2.8}}, {"eV_higher": 2.84, "net_spin_moment_mu_B": 1, "new_bonds_angstrom": {"Si169–H283": 1.48, "Si169–O284": 1.81, "Si215–O284": 1.72, "O284–H285": 1.02}, "broken_bonds_angstrom": {"C162–Si169": 2.6}}]}, "charge 0": {"r²SCAN": [{"eV_higher": 0.04, "net_spin_moment_mu_B": 0, "new_bonds_angstrom": {"Si169–O284": 1.81, "Si175–H283": 1.47, "Si215–O284": 1.73, "O284–H285": 1.01}, "broken_bonds_angstrom": {"Si175–C181": 3.13}}, {"eV_higher": 0.23, "net_spin_moment_mu_B": 0, "new_bonds_angstrom": {"Si169–O284": 1.82, "Si175–H283": 1.47, "Si215–O284": 1.71, "O284–H285": 1.01}, "broken_bonds_angstrom": {"Si175–C181": 3.13}}, {"eV_higher": 0.49, "net_spin_moment_mu_B": 0, "new_bonds_angstrom": {"Si169–H283": 1.52, "Si169–O284": 1.93, "Si215–O284": 1.66, "O284–H285": 1.01}}, {"eV_higher": 0.77, "net_spin_moment_mu_B": 0, "new_bonds_angstrom": {"Si169–O284": 1.65, "Si215–H283": 1.45, "O284–H285": 0.97}}, {"eV_higher": 0.91, "net_spin_moment_mu_B": 0, "new_bonds_angstrom": {"Si169–H283": 1.45, "Si215–O284": 1.63, "O284–H285": 0.97}}]}}, "run_times": ["r²SCAN relaxation in our DFT code, 15 runs (281 to 282 atoms): 48 to 251 s each on 16 vCPUs (AMD EPYC, Intel Xeon).", "search of the defect's forms with the learned potential PET-MAD, 4 runs (281 to 284 atoms): 396 to 1,135 s each on 16 vCPUs (AMD EPYC, Intel Xeon).", "r²SCAN single point with a search for lower states in our DFT code, 4 runs (281 to 282 atoms): 100 to 334 s each on 16 vCPUs (AMD EPYC, Intel Xeon).", "r²SCAN rough single points on the proposed forms in our DFT code, 10 runs (281 to 284 atoms): 59 to 246 s each on 16 vCPUs (AMD EPYC, AMD EPYC 9755, Intel Xeon, Intel Xeon 6975P-C).", "relaxations with a learned potential, and not DFT, 13 runs (281 to 284 atoms): 5 to 21 s each on one shared H100.", "HSE06 relaxation in our DFT code (282 atoms): 221 s on 16 vCPUs (AMD EPYC).", "HSE06 single point with a search for lower states in our DFT code, 4 runs (281 to 282 atoms): 27 to 32 s each on one H200.", "HSE06 relaxation in our DFT code, 3 runs (281 atoms): 19 to 22 s each on one H200.", "HISS single point with a search for lower states in our DFT code, 4 runs (281 to 282 atoms): 42 to 61 s each on one H200.", "TASK single point with a search for lower states in our DFT code, 4 runs (281 to 282 atoms): 84 to 176 s each on 16 vCPUs (AMD EPYC, Intel Xeon).", "r²SCAN relaxation in our DFT code, 29 runs (282 to 284 atoms): 11 to 18 s each on one H100.", "r²SCAN single point with a search for lower states in our DFT code, 5 runs (284 atoms): 11 to 19 s each on one H100.", "HSE06 relaxation in our DFT code, 5 runs (284 atoms): 15 to 25 s each on one H100.", "HSE06 single point with a search for lower states in our DFT code, 5 runs (284 atoms): 30 to 37 s each on one H100.", "HISS single point with a search for lower states in our DFT code, 5 runs (284 atoms): 44 to 49 s each on one H100.", "TASK single point with a search for lower states in our DFT code, 5 runs (284 atoms): 11 to 16 s each on one H100.", "r²SCAN displacements of hydrogen in our DFT code (284 atoms): 1,341 s on 16 vCPUs (AMD EPYC 9755)."]}